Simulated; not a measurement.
{"material": "amorphous Al₅₂Ge₄₈ oxide", "family": "silicate glasses and oxynitrides", "design": {"base": "Al", "second": "Ge", "second_percent": 48, "third": null, "third_percent": 0, "fourth": null, "fourth_percent": 0, "nitrogen": 0}, "nominal_atomic_percent": {"Al": 18.98, "Ge": 17.52, "O": 63.5}, "method": "The learned potential PET-MAD-S 1.6 cooled 6 melts of about 100 atoms (starting temperature 3400 to 3600 K) at 75 to 80 K/ps, with its pressure corrected to DFT's, to 45% of their starting temperature, and then to 300 K in a few ps. r²SCAN+rVV10 then relaxed each glass's atoms and volume at 0 K. Springs kept the hot anions from pairing. So fast a quench leaves more disorder than a real glass has, and the composition may really crystallise or unmix. VASP then calculated the cells in r²SCAN+rVV10 at one k-point, without spin. A cell counts as relaxed if no force is over 0.15 eV/Å. A learned potential proposes how the ions follow a strain or a field, and directions in which it slides are pinned. That can leave one cell's modulus a fifth too high. The moduli are Voigt's averages, an upper bound. Neighbours are counted within 1.32 times the cation's usual distance to its three nearest anions, and their means are over the cations. The mean bond length averages each kind of bond's median. The formation energy is from the elements' crystals and molecules, whose runs had their own cutoff and k-meshes, with no correction. The electrons' responses are plain r²SCAN's. The spectrum is of independent electrons on a finer mesh, with the empty bands raised by HSE06's shift. Tauc's line is fitted where α is 30,000 to 200,000 per cm, and no gap is given where it ends well below the cells' lowest transitions. The index is at 633 nm, from ε∞ in a finite field, with that spectrum's dispersion.", "check_against_measurements": {"summary": "Against measurements on dense films and bulk glasses of oxides and oxynitrides, this method's mean error, and its root-mean-square error in a change, were: density 1% low and 5% (45 cases); Young's modulus 18% low and 21% (29 cases); index 1% high and 3% (34 cases); dielectric constant κ 3% low and 37% (76 cases); Tauc gap 13% low and 23% (31 cases, and 1 with no value). Over amorphous materials of all sorts, they were 1% high and 2% for 50 bond lengths, and 1% high and 13% for 53 coordination numbers. No formation energy or thermal conductivity was compared.", "properties": {"density": {"bar": "met", "least_change_taken_as_resolved": "12%"}, "Young's modulus": {"bar": "missed, with an error in a change of 21% (23% among films), against a bar of 11% and 64% for predicting no change", "least_change_taken_as_resolved": "26%"}, "refractive index": {"bar": "missed, with an error in a change of 4.1% among films, against a bar of 3.5% and 19% for predicting no change", "least_change_taken_as_resolved": "7%"}, "dielectric constant κ": {"bar": "missed, with an error in a change of 37% (45% among films), against a bar of 15% and 90% for predicting no change", "least_change_taken_as_resolved": "45%"}, "Tauc gap": {"bar": "missed, with an error in a change of 23%, against a bar of 9% and 39% for predicting no change", "least_change_taken_as_resolved": "26%"}, "mean bond length": {"bar": "missed, with an error in a change of 2.7% among films, against a bar of 2% and 22% for predicting no change", "least_change_taken_as_resolved": "4%"}, "mean coordination number": {"bar": "missed, with an error in a change of 13% (15% among films), against a bar of 10% and 69% for predicting no change", "least_change_taken_as_resolved": "17%"}}}, "density_g_per_cm3": {"mean": 3.751, "standard_error": 0.086, "cells": 6}, "youngs_modulus_gpa": {"mean": 96.745, "standard_error": 5.728, "cells": 6}, "refractive_index": {"mean": 1.722, "standard_error": 0.004, "cells": 4}, "static_dielectric_constant": {"mean": 8.413, "standard_error": 0.178, "cells": 4}, "tauc_gap_ev": {"mean": 4.432, "standard_error": 0.051, "cells": 4}, "mean_coordination": {"mean": 4.484, "standard_error": 0.057, "cells": 6}, "mean_bond_length_angstrom": {"mean": 1.796, "standard_error": 0.006, "cells": 6}, "formation_energy_ev_per_atom": {"mean": -2.409, "standard_error": 0.009, "cells": 6}, "reuss_lower_bound_on_youngs_modulus_gpa": 83.348, "neighbours": {"Al": {"O": {"number": 4.579, "median_distance_angstrom": 1.815}}, "Ge": {"O": {"number": 4.381, "median_distance_angstrom": 1.775}}, "O": {"Al": {"number": 1.37, "median_distance_angstrom": 1.815}, "Ge": {"number": 1.207, "median_distance_angstrom": 1.775}}}, "spectrum": {"note": "Near and below the gap it includes the defect states that so fast a quench leaves.", "photon_energy_ev": [3.4, 3.9, 4.4, 4.9, 5.4, 5.9, 6.4, 6.9, 7.4], "epsilon_2": [0.0, 0.0, 0.005, 0.06, 0.221, 0.453, 0.67, 0.888, 1.071]}, "notes_on_the_results": {"remarks": ["HSE06's highest filled and lowest empty levels at Γ, which may be a defect's, lie 4.58, 4.38, 4.54, 4.37 eV apart in the cells. It puts the six levels on each side of the gap 1.31 eV further apart, on average, than r²SCAN does.", "Tauc's line is fitted to the cells' mean r²SCAN spectrum of independent electrons, raised by that much, where α is 30,000 to 200,000 cm⁻¹. α first reaches 10,000 cm⁻¹ at 4.95 eV and 100,000 cm⁻¹ at 6.30 eV.", "The cells' own indices are 1.718, 1.725, 1.732, 1.714, and those cells' mean density is 3.855 g/cm³."]}, "run_times": ["melt and quench on the learned potential PET-MAD-S 1.6 (with VASP's single points, to correct its pressure), 6 runs (96 to 104 atoms): 2,809 to 8,123 s each on 4 vCPUs (AMD EPYC, Intel Xeon).", "r²SCAN+rVV10 relaxation in VASP, 6 runs (96 to 104 atoms): 412 to 885 s each on 16 vCPUs (AMD EPYC, Intel Xeon).", "r²SCAN response to a field in VASP, 4 runs (96 to 104 atoms): 817 to 3,990 s each on 16 vCPUs (AMD EPYC, Intel Xeon).", "r²SCAN+rVV10 force constants in VASP, 4 runs (96 to 104 atoms): 842 to 1,398 s each on 16 vCPUs (AMD EPYC, Intel Xeon).", "r²SCAN+rVV10 elastic constants in VASP, 6 runs (96 to 104 atoms): 1,386 to 1,906 s each on 16 vCPUs (AMD EPYC, Intel Xeon).", "HSE06 levels in VASP, 4 runs (96 to 104 atoms): 185 to 271 s each on 16 vCPUs (AMD EPYC, Intel Xeon).", "r²SCAN optical spectrum in VASP, 4 runs (96 to 104 atoms): 464 to 1,073 s each on 16 vCPUs (AMD EPYC, Intel Xeon)."]}